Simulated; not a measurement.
{"formula": "Cs2IrH4F10", "space_group": "P2_1/c", "property": "electric field gradients and quadrupole couplings", "method": {"name": "r²SCAN", "program": "dft", "known_error": "These runs use the DFT code's usual PAW data, as the ground state did."}, "notes": ["The gradients are for atoms at rest. Vzz is the tensor's principal value of largest size. A coupling is the size of eQVzz/h, for the isotope's tabulated quadrupole moment Q (Stone, IAEA, INDC(NDS)-0833, 2021). A site's number counts its element's sites in the structure's order.", "Spin–orbit coupling is left out, which can move the gradients at and beside Ir. In our tests it moved some heavy elements' by next to nothing, and Bi's in Bi₂Se₃ by over half.", "The gradients are those of the magnetic state, whose order, uneven filling of the orbitals or slight distortion can give a site a gradient or an asymmetry that the structure's symmetry forbids. Where it makes a site's atoms differ, the largest is given. An NQR line leaves out the hyperfine field of that order, which would split it.", "Our tests had no ²H.", "The gradient at Ir depends on how its open d shell is filled, which spin–orbit coupling, left out here, can change. In our tests on four salts of Fe with nearly degenerate d orbitals, the splittings were mostly 1.6 to 3 times too large.", "The remaining notes are on the crystal's structure and ground state.", "The magnetic orders were compared without spin–orbit coupling, which is strong on Ir, and can change which is lowest.", "r²SCAN can choose the wrong magnetic order, or give one to a crystal that really has none."], "caution": "The crystal's structure or ground state is in some doubt; see the notes after the results.", "values": {"sites": {"Cs": {"Vzz_1e21_V_per_m2": 2.7, "asymmetry": 0.05, "isotope": "133Cs", "quadrupole_coupling_size_MHz": 0.224, "highest_NQR_line_MHz": 0.048}, "Ir": {"Vzz_1e21_V_per_m2": -40.5, "asymmetry": 0.27, "Vzz_axis": "towards a neighbouring F", "isotope": "191Ir", "quadrupole_coupling_size_MHz": 800, "highest_NQR_line_MHz": 405}, "H1": {"Vzz_1e21_V_per_m2": 3.28, "asymmetry": 0.01, "isotope": "2H", "quadrupole_coupling_size_MHz": 0.226, "highest_NQR_line_MHz": 0.17}, "H2": {"Vzz_1e21_V_per_m2": 2.79, "asymmetry": 0.01, "isotope": "2H", "quadrupole_coupling_size_MHz": 0.193, "highest_NQR_line_MHz": 0.145}, "F1": {"Vzz_1e21_V_per_m2": 16.6, "asymmetry": 0.44}, "F2": {"Vzz_1e21_V_per_m2": 16.6, "asymmetry": 0.29}, "F3": {"Vzz_1e21_V_per_m2": 16.1, "asymmetry": 0.46}, "F4": {"Vzz_1e21_V_per_m2": 20.9, "asymmetry": 0.03}, "F5": {"Vzz_1e21_V_per_m2": 19.6, "asymmetry": 0.01}}}, "structure": {"cell": {"a": 7.787, "b": 6.928, "c": 10.467, "beta": 115.35}, "sites": [["Cs", "4e", 0.3629, 0.22, 0.8336], ["Ir", "2a", 0, 0, 0], ["H", "4e", 0.1826, 0.5928, 0.0069], ["H", "4e", 0.223, 0.6996, 0.7701], ["F", "4e", 0.0174, 0.7362, 0.9465], ["F", "4e", 0.0493, 0.5848, 0.6941], ["F", "4e", 0.2693, 0.0284, 0.063], ["F", "4e", 0.2883, 0.5062, 0.0415], ["F", "4e", 0.3421, 0.7327, 0.3193]], "relaxed_in": "r²SCAN", "starting_structure": "a guess, made by putting other elements into another crystal's structure, and relaxing or resizing it with learned potentials"}, "ground_state": {"method": "r²SCAN", "program": "dft", "energy_above_hull_meV_per_atom": 0, "magnetic_order": "ferromagnetic", "kind_of_order_is_decided_in_this_method": false}, "notes_on_the_results": {"notes": ["By Löwdin's projections in the DFT code, Ir's d orbitals hold 6.72 electrons, and dxy + dx²−y² − (dxz + dyz)/2 − dz² is −0.65, with z along the axis of Vzz. These counts move charge from anions to cations, so they compare only between sites with like neighbours, and to about 0.03 electron. A positive imbalance makes Vzz more positive, but uneven p orbitals, which aren't counted, often outweigh it.", "The gradient at Ir is less sure than the known error says.", "The remaining notes are on the crystal's structure and ground state.", "The magnetic order is undecided, since the lowest states are too close to rank with confidence.", "Without a U, the gap in r²SCAN of a compound with moments on an open d shell can be several times too narrow.", "We don't give the band gap with spin–orbit coupling, which is in doubt."]}, "run_times": {"this_property": ["r²SCAN single point with electric field gradients (34 atoms, 80 k-points, spin-polarised): 70 s on 16 vCPUs (Intel Xeon).", "r²SCAN single point (34 atoms, 80 k-points, spin-polarised): 1.7 min on 16 vCPUs (Intel Xeon).", "Together these used 45 vCPU-minutes."]}}